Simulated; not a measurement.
{"formula": "P", "space_group": "P2/m", "property": "band gap under pressure", "method": {"name": "r²SCAN+rVV10, from cells of slightly less and more volume with the shape and atoms relaxed, at 0 K", "program": "dft", "known_error": "In our tests of r²SCAN on nine mostly stiff crystals without moments, the gap's dE/d ln V was on average 1.0 eV from the measured one and its dE/dP 7 meV per GPa, though a soft crystal's error per GPa can be many times that."}, "notes": ["Its molecules, chains or layers are only weakly bound to one another, so the modulus, and any slope per GPa, is rough."], "caution": "The crystal's structure or ground state is in some doubt; see the notes after the results.", "structure": {"cell": {"a": 4.509, "b": 3.294, "c": 5.604, "beta": 103.94}, "sites": [["P", "2m", 0.0298, 0, 0.306], ["P", "2n", 0.3572, 0.5, 0.3055]], "relaxed_in": "r²SCAN+rVV10", "starting_structure": "a calculated one from the Alexandria database"}, "values": {"gap_slope_with_pressure_meV_per_GPa": -147, "gap_slope_with_log_volume_eV": 3.49, "least_direct_gap_slope_with_log_volume_eV": 3.27, "hydrostatic_bulk_modulus_GPa": 23.8}, "measured": ["Measured on P (black, Cmce): bulk modulus 30.4 GPa (298 K, isothermal).", "Measured on P (red): bulk modulus 10.9 GPa (298 K)."], "ground_state": {"method": "r²SCAN+rVV10", "program": "dft", "energy_above_hull_meV_per_atom": 14, "band_gap_eV": 0.11, "magnetic_order": "none"}, "notes_on_the_results": {"notes": ["With 1% less and more volume (steps of 0.01 in ln V), and the shape and atoms relaxed, the pressure changes by +0.25 and −0.23 GPa, which is a bulk modulus of 23.8 GPa. Each 1% of volume changes a by 0.41%, b by 0.03% and c by 0.56%, and the angles too.", "The r²SCAN+rVV10 gap changes by −35 meV when squeezed and by +35 meV when stretched, so dE/d ln V is 3.49 eV and dE/dP is −147.0 meV per GPa.", "The least direct gap changes by −33 meV when squeezed and by +32 meV when stretched, so its dE/d ln V is 3.27 eV and its dE/dP is −137.4 meV per GPa.", "The remaining notes are on the crystal's structure and ground state.", "The crystal lies 14 meV per atom above another structure of this formula, in space group P2/c.", "In r²SCAN+rVV10, a gap as narrow as this crystal's is often half the real one, or less."]}, "run_times": {"this_property": ["r²SCAN+rVV10 relaxation in a fixed cell, 9 runs (4 atoms, 480 k-points): from 6 s (3 steps) to 10 s (5 steps) on 16 vCPUs (AMD EPYC), summing to 66 s.", "r²SCAN+rVV10 single point with band energies, 3 runs (4 atoms, 280 k-points): from 7 s (bands at 398 k-points) to 9 s (bands at 372 k-points) on 4 vCPUs (AMD EPYC), summing to 24 s.", "Together these used 19 vCPU-minutes."]}}